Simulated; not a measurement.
{"formula": "BaZrO3", "space_group": "Pm-3m", "property": "the elastic constants, and the bulk, shear and Young's moduli", "method": {"name": "small strains, starting from the crystal as relaxed in PBE+D3", "program": "our DFT code", "run_in": "PBE+D3", "as_run": ["Our DFT code strained the relaxed crystal, in PBE+D3."], "in_general": "The cell is strained slightly along each independent direction, its atoms are relaxed, and the elastic constants are read from the stresses, in the ground state's own method and magnetic order. The moduli are Hill's means for a dense polycrystal at 0 K. They say how a perfect crystal gives at first, and nothing of when it yields or breaks. Our DFT code, VASP or ABINIT gives the forces and stresses, and our own scripts fit the constants to them. Outside our DFT code they also relax the atoms, and they correct VASP's stress for its cutoff."}, "notes": ["Our DFT code strained the relaxed crystal, in PBE+D3."], "structure": {"cell": {"a": 4.203}, "sites": [["Ba", "1a", 0, 0, 0], ["Zr", "1b", 0.5, 0.5, 0.5], ["O", "3c", 0, 0.5, 0.5]], "relaxed_in": "PBE+D3", "starting_structure": "a measured one from the Crystallography Open Database"}, "values": {"bulk_modulus_in_GPa": 156, "shear_modulus_in_GPa": 96, "Young's_modulus_in_GPa": 238}, "notes_on_the_results": {"notes": ["Elastic constants in GPa (atoms relaxed under strains of about 1%): C₁₁ = 308, C₁₂ = 79.6, C₄₄ = 85.1.", "A polycrystal, by Hill's mean: bulk modulus 156 GPa, shear modulus 95.7 GPa, Young's modulus 238 GPa, Poisson's ratio 0.24."]}, "run_times": {"this_calculation": ["Our DFT code, PBE+D3 relaxation in a fixed cell for the elastic constants, 2 runs (5 atoms, 256 k-points, 1 step): 3 to 4 s each on 4 vCPUs (Intel Xeon)."]}}